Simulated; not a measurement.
{"formula": "Ag2OsCl4F2", "space_group": "C2/m", "property": "altermagnetism and spin splitting", "method": {"name": "r²SCAN+rVV10", "program": "dft", "known_error": "Its classing of a given order agreed with a second analysis for all 137 antiferromagnets in our tests, so it is as sure as the calculated order and structure."}, "notes": ["The values leave out spin–orbit coupling.", "The remaining notes are on the crystal's structure and ground state.", "Without a U, the gap in r²SCAN+rVV10 of a compound with moments on an open d shell can be several times too narrow.", "With spin–orbit coupling a gap in r²SCAN+rVV10 is usually too narrow, so it needn't be nearer the real one than the gap without.", "The magnetic orders were compared without spin–orbit coupling, which is strong on Os, and can change which is lowest.", "r²SCAN+rVV10 can choose the wrong magnetic order, or give one to a crystal that really has none."], "values": {"is_altermagnet": false, "largest_spin_moment_within_a_sphere_μB": 0.92}, "structure": {"cell": {"a": 9.86, "b": 7.952, "c": 5.247, "beta": 97.7}, "sites": [["Ag", "4i", 0.3708, 0, 0.8581], ["Os", "2a", 0, 0, 0], ["Cl", "8j", 0.1357, 0.2012, 0.2361], ["F", "4i", 0.1228, 0, 0.7497]], "relaxed_in": "r²SCAN+rVV10", "starting_structure": "a calculated one from the Alexandria database"}, "ground_state": {"method": "r²SCAN+rVV10", "program": "dft", "energy_above_hull_meV_per_atom": 74, "magnetic_order": "antiferromagnetic"}, "notes_on_the_results": {"notes": ["In the calculated order, spins are opposed in all of the Os–Os pairs at 5.25 Å and in all at 6.33 Å. The real crystal's pattern can be another.", "It isn't an altermagnet, since a translation takes one spin's atoms to the other's, which makes the two spins' bands the same at every k-point. None of the orders that were searched is one."]}}